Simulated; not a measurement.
{"formula": "HgZnO2", "space_group": "Pna2_1", "property": "spontaneous polarisation and its reversal", "method": {"name": "r²SCAN, by the Berry phase along a path from a relaxed non-polar structure, at 0 K", "program": "The DFT code, with our own scripts for that structure, the path, the branch and the barrier", "known_error": "In our tests on 22 ferroelectric phases, the polarisation at 0 K was typically 28% from the one measured at finite temperature and usually too high, by half or more in all five with barriers under 5 meV per atom. At worst it was 6.6 times the measured one in SrBi₂Ta₂O₉ and 3.5 times in Sn₂P₂S₆, or 1.9 and 2.3 times other published values, which we took up only after seeing those misses. No measurement tests the barrier or the field."}, "notes": ["The polarisation is the change from the reference, a non-polar structure halfway to the reversed crystal, on the one branch that the Berry phase follows over 7 points of a path from there to the crystal, which are interpolated and not relaxed. It is the charge that this route carries, and one that moves other atoms, or turns whole molecules, can give another size or the opposite sign.", "The reference was relaxed with its symmetry held, and is given with its own axes, origin and order of sites.", "The shifts of the crystal's sites run from the reference to the crystal, and are measured from the mean of the O atoms.", "The reference is the top of the path. Another route could be easier.", "The ideal field comes from the path's steepest slope of the energy against the polarisation, with the whole crystal turning over at once. Real crystals switch at far lower fields, by moving the walls between domains, if they don't break down first.", "Of four far references that were found, DFT was given only the one that a learned potential, PET-OMat, chose after relaxing each itself. No value here is the potential's.", "References were sought only in the crystal's primitive cell. An antipolar order that needs a larger cell wasn't tried, and could lie far lower, even below the crystal.", "Spin–orbit coupling, which the path leaves out, may narrow the gap along it, and if it closes the gap the polarisation doesn't hold.", "The tests that give the known error had no compound of Hg.", "The remaining notes are on the crystal's structure and ground state.", "The gap of an oxide of Zn, Cd, In or tetravalent Sn in r²SCAN is often half the real one."], "caution": "Some of these results are doubtful; see the notes after them.", "values": {"spontaneous_polarisation_μC_per_cm2": 32.9, "switching_barrier_upper_bound_meV_per_atom": 76.5, "polar_well_depth_upper_bound_meV_per_atom": 76.5, "ideal_switching_field_upper_bound_MV_per_cm": 35.9, "its_components_along_the_axes_μC_per_cm2": {"c": -32.9}, "quanta_between_branches_μC_per_cm2": {"c": 38.3}, "shifts_along_the_polarisation_Å": {"Hg": 0.1, "Zn": 0.68, "O1": -0.39, "O2": 0.39}, "reference_band_gap_eV": 0.51, "reference_energy_above_the_crystal_meV_per_atom": 76.5, "reference_structure": {"space_group": "Pnma", "cell": {"a": 5.886, "b": 5.175, "c": 7.392}, "sites": [["Hg", "4c", 0.0147, 0.25, 0.1243], ["Zn", "4c", 0.0775, 0.25, 0.6236], ["O", "4c", 0.4046, 0.25, 0.6537], ["O", "4c", 0.4228, 0.25, 0.1011]]}}, "structure": {"cell": {"a": 5.947, "b": 7.031, "c": 6.069}, "sites": [["Hg", "4a", 0.0263, 0.1271, 0], ["Zn", "4a", 0.065, 0.3777, 0.4041], ["O", "4a", 0.017, 0.4057, 0.0816], ["O", "4a", 0.1072, 0.8523, 0.9519]], "relaxed_in": "r²SCAN", "starting_structure": "a calculated one from the Alexandria database"}, "ground_state": {"method": "r²SCAN", "program": "dft", "energy_above_hull_meV_per_atom": 87, "magnetic_order": "none"}, "notes_on_the_results": {"notes": ["The path has a gap at every point that was calculated.", "Another reference, in space group I4_1/amd, lies 118 meV per atom above the crystal. It gives no polarisation, since it has no gap, or one under 0.15 eV, in r²SCAN (whose gaps are usually too narrow).", "Another reference, in space group Pnma, lies 173 meV per atom above the crystal. It gives no polarisation, since it has no gap, or one under 0.15 eV, in r²SCAN (whose gaps are usually too narrow).", "The search went on to far references, which take a large shear, or a shift of over 1.2 Å for some atom or 0.56 Å as a root mean square. Their paths' values are printed only for comparison, since a real crystal may well not switch by so long a route.", "A far one, in space group C222_1, lies 85.7 meV per atom above the crystal. Its unrelaxed path's barrier is 196 meV per atom, and it carries 5.4 μC/cm².", "The remaining notes are on the crystal's structure and ground state.", "Another structure of this formula, one built by analogy with a form of HgCdO₂, in space group R-3m, lies 29 meV per atom below the crystal."]}, "run_times": {"this_property": ["r²SCAN relaxation, 4 runs (16 atoms, 36 k-points): from 34 s (11 steps) to 67 s (12 steps) on 4 vCPUs (Intel Xeon), summing to 3.0 min.", "r²SCAN relaxation, 6 runs (16 atoms): from 13 s (180 k-points, 2 steps) to 18 s (448 k-points, 4 steps) on 16 vCPUs (Intel Xeon), summing to 92 s.", "r²SCAN single point (16 atoms, 392 k-points): 22 s on 16 vCPUs (Intel Xeon).", "r²SCAN single point (16 atoms, 144 k-points): 31 s on 4 vCPUs (Intel Xeon).", "r²SCAN single point with band energies, 2 runs (16 atoms, 96 k-points): 22 s (bands at 126 k-points) and 44 s (bands at 88 k-points) on 16 vCPUs (Intel Xeon).", "r²SCAN single point with band energies, 2 runs (16 atoms, 96 k-points): 21 s (bands at 12 k-points) and 23 s (bands at 4 k-points) on 4 vCPUs (Intel Xeon).", "r²SCAN single point with Berry-phase polarisation, 18 runs (16 atoms): from 38 s to 72 s (both of those: 180 k-points) on 4 vCPUs (Intel Xeon), summing to 18 min.", "The learned potential PET-OMat, screening of polarisation-switching paths (16 atoms, 4 paths): 49 s on 4 vCPUs (AMD EPYC).", "Together these used 2.3 vCPU-hours."]}}